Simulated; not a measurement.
{"formula": "Cu2MgSiTe4", "space_group": "I-42m", "property": "point defect", "of": {"defect": "Mg on Si's site"}, "method": {"name": "HSE06 supercell at one k-point, with the atoms held where r²SCAN+rVV10 left them after a search in PBEsol, and corrected for its size", "program": "VASP 6.6.1, with our DFT code for the band gap and the permittivities, and pydefect 0.10.1 for the correction", "known_error": "This sort of defect wasn't checked systematically, but donors' levels deeper than 0.1 eV were 0.3 eV from measured ones on average, and anion vacancies' 0.5 eV."}, "notes": ["Charges from +2 to −2 were calculated, in a supercell of 48 atoms whose images lie 11.3 Å apart. There, at one mean-value k-point, away from Γ, VASP relaxed 14 defect structures with PBEsol, and then, with r²SCAN+rVV10, the best at each charge that the defect held. A relaxation stops, often at its first step in the second functional, once it is predicted to gain under 4 meV more in the first or 8 meV in the second, and that gain is counted. One that runs out of steps may have up to 50 meV left. The size correction (after Kumagai and Oba) uses a static permittivity of 10.5 to 11.1 by axis.", "This Mg has no valence electron left to give once the defect's charge is −2, so at 0 the further holes are on the host's atoms. Only the nearest neighbours are listed, so longer bonds may be left out.", "The remaining notes are on the crystal's structure and ground state.", "r²SCAN+rVV10 puts Cu's and Ag's filled d levels too high, so such a compound's gap is typically 0.6 to 1.1 eV too narrow, and can close.", "With spin–orbit coupling a gap in r²SCAN+rVV10 is usually too narrow, so it needn't be nearer the real one than the gap without."], "caution": "Some of these results are doubtful; see the notes after them.", "values": {"host_band_gap_eV": 1.56, "stable_charges": [0, -1, -2], "transition_levels": [{"charges": "0/-1", "above_valence_band_eV": null, "below_conduction_band_eV": null}, {"charges": "-1/-2", "above_valence_band_eV": null, "below_conduction_band_eV": null}]}, "structure": {"cell": {"a": 6.11, "c": 11.741}, "sites": [["Cu", "4d", 0, 0.5, 0.25], ["Mg", "2a", 0, 0, 0], ["Si", "2b", 0, 0, 0.5], ["Te", "8i", 0.232, 0.232, 0.3667]], "relaxed_in": "r²SCAN+rVV10", "starting_structure": "a calculated one, made by putting other elements into a structure from the Materials Project or the Crystallography Open Database and relaxing it with the learned potential PET-OMat"}, "ground_state": {"method": "r²SCAN+rVV10", "program": "our DFT code", "energy_above_hull_meV_per_atom": 25, "magnetic_order": "none"}, "notes_on_the_results": {"notes": ["VASP then ran HSE06 on four of the defect's structures and on the perfect cell, with the atoms held. Those are the states that were stable in r²SCAN or might become so, and the hybrid hasn't tested any other charge. The valence-band top is the perfect cell's highest level, moved by r²SCAN's step from its k-point to the true top, and the gap of 1.6 eV is HSE06's by our DFT code. These values leave out spin–orbit coupling, which narrows the ground state's gap by 0.15 eV.", "A carrier is widely spread in the hybrid. In so small a cell its exchange with itself and the size correction then make its level too deep, so that isn't settled. In our tests such acceptors came out 0.15 to 0.35 eV deeper than measured.", "As the Fermi level rises through the gap, the defect's charge goes from 0 to −1, then −2. (0/−1) isn't settled, and came out 0.25 eV above the valence-band top and 1.31 eV below the conduction-band bottom. (−1/−2) isn't settled, and came out 0.59 eV above the valence-band top and 0.97 eV below the conduction-band bottom. No positive state was found to be stable in the gap (though the crossing (+1/0) lies only 0.08 eV inside the valence band).", "Counting from the valence-band top, the study from r²SCAN+rVV10's energies, in the same gap, has (0/−1) at 0.12 eV; (−1/−2) at 0.44 eV.", "At a charge of −2, it has 4 Te at 2.70 Å, where Si had 4 Te at 2.54 Å. At a charge of −1, with one unpaired electron, it has 4 Te at 2.71 Å, where Si had 4 Te at 2.54 Å. At a charge of 0, it has 4 Te at 2.70 to 2.74 Å, where Si had 4 Te at 2.54 Å.", "At a charge of 0 and −1 a carrier has a wide orbital, which in so small a cell gains up to 0.10 eV too much by exchange with itself, so it may be bound that much less.", "In r²SCAN another spin lay about as low at a charge of 0. The hybrid wasn't run with that spin, so such a charge may be more stable than it seems here."]}, "run_times": {"this_property": ["Our DFT code, r²SCAN single point, 2 runs (8 atoms): 13 s (75 k-points) and 15 s (200 k-points) on 4 vCPUs (Intel Xeon).", "Our DFT code, r²SCAN single point with band energies, 3 runs (8 atoms): from 6 s (75 k-points, bands at 14 k-points) to 10 s (75 k-points, bands at 49 k-points) on 4 vCPUs, summing to 24 s.", "Our DFT code, HSE06 single point with band energies (8 atoms, 75 k-points, bands at 4 k-points): 74 s on 16 vCPUs (AMD EPYC).", "Our DFT code, r²SCAN DFPT Γ-point phonons, permittivity and Born charges with their ground state (8 atoms, 5×5×5 k-mesh, further k-points of its own for the field's response): 60 s on 16 vCPUs (AMD EPYC).", "pydefect, finite-size charge corrections, 17 runs: 2 to 3 s each on 4 vCPUs (AMD EPYC), summing to 38 s.", "Its runs, timed or not, include those on the perfect crystal, and the semilocal search for the defect's structures."]}}